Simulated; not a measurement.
{"formula": "Zr2CoPd", "space_group": "Amm2", "property": "relaxed structure and formation energy", "method": {"name": "r²SCAN", "program": "dft", "known_error": "On magnetic metals in our tests, it missed measured formation enthalpies by 0.08 eV per atom and volumes by 2% on average. Its competing phases and elements may have used any of our builds. Put on one zero, their energies agreed within 0.13 meV per atom in nine of ten, but about one magnetic run in fifty ended in another state."}, "notes": ["A learned potential took the relaxation's first steps, and DFT finished it. No distortion of lower symmetry was looked for, except any that an order of spins or orbitals brings, so the crystal may be unstable against one.", "The hull is built from a list of measured and predicted phases of these elements, in the same method. Most of those were relaxed by a learned potential and then loosely by DFT, which in a few left the potential's cell as it was.", "In our tests the cohesive energies of 22 transition metals missed by 0.4 eV per atom on average, and a compound carries its elements' errors in proportion.", "The states at the Fermi level are averaged over about 0.1 eV.", "A label such as Zr1 counts that element's sites, in the structure's order.", "The formation energy is relative to ω-Zr (lower in r²SCAN than its usual form), ferromagnetic fcc Co (lower in r²SCAN than its usual form) and fcc Pd (ferromagnetic in r²SCAN, unlike the real metal; the moments lower that metal by about 10 meV per Pd atom).", "r²SCAN puts the magnetic metals Cr, Fe and Co too low in energy beside many of their compounds, so one that has been made can seem unstable, most of all where that element is among its competing phases. In our tests, the formation energies of CoSb, Co₂P, Zr₂Co, HfCo₂, FeGe, FeSi and Cr₃Si lay about 0.1 to 0.2 eV per atom above measured ones, but those of Pt's alloys with Cr or Fe (CrPt₃, FePt, FePt₃ and Fe₃Pt) lay about as far below.", "r²SCAN can give a metal moments that are too large, or that the real one lacks, and can choose the wrong order."], "values": {"formation_energy_eV_per_atom": -0.434, "energy_above_hull_meV_per_atom": 65, "cohesive_energy_eV_per_atom": 5.49, "band_gap_eV": 0.0, "states_at_fermi_level_per_eV_per_atom": 0.7, "unenhanced_sommerfeld_coefficient_mJ_per_K2_per_mol_of_atoms": 1.64, "density_g_per_cm3": 8.13, "volume_Å3_per_atom": 17.76, "magnetic_order": "antiferromagnetic", "kind_of_order_is_decided_in_this_method": true, "net_moment_μB_per_formula_unit": 0.0, "dimensions_of_bonding": 3, "is_polar": true, "nearest_neighbours_Å": {"Zr–Co": 2.65, "Zr–Pd": 2.77}, "neighbours": {"Zr1": "3 Co (1 at 2.65 and 2 at 2.89 Å), 4 Pd at 2.77 Å and 6 Zr (2 at 3.29 and 4 at 3.47 Å)", "Zr2": "4 Co at 2.75 Å, 3 Pd (1 at 2.77 and 2 at 2.79 Å) and 6 Zr (2 at 3.29 and 4 at 3.47 Å)", "Co": "7 Zr (1 at 2.65, 4 at 2.75 and 2 at 2.89 Å) and 2 Pd at 2.78 Å", "Pd": "7 Zr (5 at 2.77 and 2 at 2.79 Å), 2 Co at 2.78 Å and 2 Pd at 3.29 Å"}, "shortest_distances_of_other_pairs_Å": {"Co–Co": 3.29}, "lowest_mixture_of_other_formulas": [{"formula": "ZrCo", "space_group": "Pm-3m", "share_of_atoms": 0.5, "formation_energy_eV_per_atom": -0.318, "structure_is_from": "the Materials Project"}, {"formula": "ZrPd", "space_group": "Cmcm", "share_of_atoms": 0.5, "formation_energy_eV_per_atom": -0.68, "structure_is_from": "the Materials Project"}], "energy_above_that_mixture_meV_per_atom": 65}, "structure": {"cell": {"a": 4.293, "b": 3.291, "c": 10.059}, "sites": [["Zr", "2a", 0, 0, 0], ["Zr", "2b", 0.5, 0, 0.2845], ["Co", "2a", 0, 0, 0.7362], ["Pd", "2b", 0.5, 0, 0.56]], "relaxed_in": "r²SCAN", "before_relaxation": {"source": "a guess, made by putting other elements into another crystal's structure, and relaxing or resizing it with learned potentials", "space_group": "Amm2", "cell": {"a": 4.207, "b": 3.317, "c": 10.105}, "sites": [["Zr", "2a", 0, 0, 0], ["Zr", "2b", 0.5, 0, 0.2847], ["Co", "2a", 0, 0, 0.7399], ["Pd", "2b", 0.5, 0, 0.5621]]}}, "notes_on_the_results": {"notes": ["Another structure of this formula, one built by analogy with a form of Hf₂CoPd, in space group C2/m, lies 61 meV per atom below the crystal. That structure has a formation energy of −0.495 eV per atom and 17.5 Å³ per atom, and is listed with 8 atoms in its primitive cell. On its own mesh of k-points, that structure's gap is zero in r²SCAN.", "The relaxed crystal is itself among the listed phases, one built by analogy with a form of Zr₂CoNi."]}, "run_times": {"relaxation_and_ground_state": ["The learned potential PET-OMat, first guess at the structure, which DFT may not use (4 atoms): 6 s on 4 vCPUs (AMD EPYC).", "r²SCAN single point, 7 runs: from 11 s (4 atoms, 576 k-points, light settings) to 41 s (8 atoms, 288 k-points, spin-polarised, light settings) on 4 vCPUs (Intel Xeon), summing to 3.2 min.", "r²SCAN single point, 9 runs (spin-polarised): from 15 s (8 atoms, 288 k-points, light settings) to 2.0 min (16 atoms, 768 k-points) on 16 vCPUs, summing to 6.7 min.", "r²SCAN relaxation, 5 runs (spin-polarised): from 14 s (4 atoms, 540 k-points, 7 steps) to 3.5 min (16 atoms, 768 k-points, 5 steps) on 16 vCPUs, summing to 7.1 min.", "r²SCAN single point with band energies (16 atoms, 768 k-points, bands at 146 k-points, spin-polarised): 3.6 min on 16 vCPUs (AMD EPYC).", "Together these used 4.9 vCPU-hours."]}}